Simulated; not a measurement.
{"formula": "Fe4NiGe2", "space_group": "R-3m", "property": "orbital make-up of the electronic states", "method": {"name": "r²SCAN, with Löwdin's projections of the states", "program": "our DFT code", "known_error": "In our tests on 61 crystals, our DFT code and VASP agreed within 0.05 eV on a centre and 1 point on a share nine times in ten, but another choice of orbitals often changes a share by 10 to 60% of itself, and typically moves a centre by 0.1 eV, or by 0.3 for an early metal's d and 0.7 for a metal's p."}, "notes": ["Our DFT code projects the states on free atoms' orbitals, made orthogonal by Löwdin's method, and our own script averages over energy, so counts and shares are approximate.", "A shell's centre is the mean energy of the middle 80% of its filled states, over all its element's atoms, and its marks are the means around their 10% and 90% points. Its count includes its share of the bonds, so a formally empty shell has one too.", "Energies are from the Fermi level, and states are counted down to −12 eV, or −17 for Ge 4s and Ge 4p. A shell may have gaps between its marks, so its centre is a mean and needn't be a level. Weight in a distant band can pull a mark far out, and the centre too.", "Densities of states are of both spins, and are converged to about 5%, except beside narrow peaks and in dips. Those at the Fermi level are averaged over about 0.1 eV, so beside a steep edge they take in its tail.", "The rest of the states lies in shells that aren't named, such as most elements' outer s, or in no orbital, as between the atoms. Most metals' empty p shells aren't projected on, so their neighbours' counts and shares take in part of that weight.", "The remaining notes are on the crystal's structure and ground state.", "r²SCAN puts the magnetic metals Cr, Fe and Co too low in energy beside many of their compounds, so one that has been made can seem unstable, most of all where that element is among its competing phases.", "r²SCAN can give a metal moments that are too large, or that the real one lacks, and can choose the wrong order."], "values": {"filled_shells": {"Fe 3d": {"electrons_per_atom": 6.8, "centre_eV": -2.69, "lower_mark_eV": -4.8, "upper_mark_eV": -0.9}, "Ni 3d": {"electrons_per_atom": 8.9, "centre_eV": -2.29, "lower_mark_eV": -4.1, "upper_mark_eV": -1.0}, "Ge 4s": {"electrons_per_atom": 1.5, "centre_eV": -9.85, "lower_mark_eV": -11.9, "upper_mark_eV": -4.0}, "Ge 4p": {"electrons_per_atom": 3.2, "centre_eV": -4.64, "lower_mark_eV": -7.5, "upper_mark_eV": -1.5}}, "states_at_the_fermi_level_per_eV_per_atom": 0.34, "mean_states_per_eV_per_atom_in_ranges_from_the_fermi_level": {"−1.5 to 0 eV": 0.8, "−0.3 to 0 eV": 0.41, "0 to 0.3 eV": 0.31, "0 to 1.5 eV": 0.58}, "shares_at_the_fermi_level_percent": {"Fe 3d": 56, "Ge 4p": 18, "Ni 3d": 11, "Ge 4s": 4, "the rest": 11}, "states_at_the_fermi_level_per_eV_per_atom_of_its_element": {"Fe 3d": 0.34, "Ni 3d": 0.27, "Ge 4s": 0.043, "Ge 4p": 0.22}}, "structure": {"cell": {"a": 4.041, "c": 18.087}, "sites": [["Fe", "6c", 0, 0, 0.1389], ["Fe", "6c", 0, 0, 0.4298], ["Ni", "3a", 0, 0, 0], ["Ge", "6c", 0, 0, 0.2758]], "relaxed_in": "r²SCAN", "starting_structure": "a calculated one from the Alexandria database"}, "ground_state": {"method": "r²SCAN", "program": "our DFT code", "energy_above_hull_meV_per_atom": 66, "magnetic_order": "ferromagnetic"}, "notes_on_the_results": {"notes": ["Within 1.5 eV of the Fermi level the density of states, per eV and atom and averaged over about 0.1 eV, is highest (1.56) at the lower end of that range. Within 1.5 eV of the Fermi level it is lowest (0.30) at +0.25 eV."]}, "run_times": {"this_property": ["Our DFT code, r²SCAN single point with density of states (7 atoms, 10×10×10 k-mesh, 19×19×19 k-mesh for the density of states, spin-polarised): 53 s on 16 vCPUs (AMD EPYC)."]}}